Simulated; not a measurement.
{"formula": "CdIn2Te4", "space_group": "I-4", "property": "relaxed structure and ground state", "method": {"name": "r²SCAN", "program": "VASP 6.6.1", "in_general": "The crystal is relaxed with density functional theory in VASP, a plane-wave PAW code, using r²SCAN, a meta-GGA functional, with spin. DFT starts from a learned potential's guess (PET-MAD or PET-OMat) where that lies near the starting structure, and from the starting structure too where the guess goes far. A few collinear magnetic orders are tried wherever a moment survives, and the relaxation keeps the starting symmetry unless such an order lowers it. All this is at 0 K, for perfectly ordered crystals, without zero-point energy, spin–orbit coupling, a Hubbard U or long-range dispersion forces. VASP gives the energies, forces and stresses, and our own optimiser moves the atoms and the cell, with the stress corrected for the finite cutoff.", "caveats": ["Spin–orbit coupling, which is left out, may narrow this gap. In our tests on 257 tellurides, pooled over methods from PBE and r²SCAN to hybrids and G₀W₀, it took 0.2 eV off the gap in the median, and up to 0.6."]}, "values": {"volume_Å3_per_atom": 36.34, "density_g_per_cm3": 5.56, "formation_energy_eV_per_atom": -0.513, "cohesive_energy_eV_per_atom": 2.64, "band_gap_eV": 1.32, "least_direct_gap_eV": 1.32, "magnetic_order": "none"}, "structure": {"cell": {"a": 6.36, "c": 12.58}, "sites": [["Cd", "2a", 0, 0, 0], ["In", "2b", 0, 0, 0.5], ["In", "2c", 0, 0.5, 0.25], ["Te", "8g", 0.2271, 0.2683, 0.6362]], "relaxed_in": "r²SCAN", "starting_structure": "a measured one from the Crystallography Open Database", "before_relaxation": {"space_group": "I-4", "cell": {"a": 6.205, "c": 12.401}, "sites": [["Cd", "2a", 0, 0, 0], ["In", "2b", 0, 0, 0.5], ["In", "2c", 0, 0.5, 0.25], ["Te", "8g", 0.24, 0.26, 0.63]]}}, "measured": ["Measured at an unlisted temperature: a = 6.205 Å and c = 12.401 Å (Hahn et al., Zeitschrift für anorganische und allgemeine Chemie 279, 241, 1955; COD 1537379). The relaxed volume is 6.6% larger. In the measured cell, the relaxed fractional coordinates put every atom within 0.13 Å of its measured place."], "notes_on_the_results": {"notes": ["Relaxed CdIn₂Te₄: space group I-4, 7 atoms in the primitive cell, 36.34 Å³ per atom, 5.56 g/cm³", "Neighbours: Cd has 4 Te at 2.85 Å [CdTe₄ tetrahedron]. In1 has 4 Te at 2.82 Å [InTe₄ tetrahedron, angles 105 to 112°]. In2 has 4 Te at 2.82 Å [InTe₄ tetrahedron, angles 105 to 119°]. Te has 2 In at 2.82 Å and 1 Cd at 2.85 Å.", "Formation energy: −0.513 eV per atom, from hcp Cd (space group P6_3/mmc), tetragonal In (space group I4/mmm) and trigonal Te (space group P3_121).", "Magnetism: no moments survive from a start with parallel spins.", "Band gap (r²SCAN): 1.32 eV, direct, at Γ. Spin–orbit coupling, which is left out, may narrow this gap. In our tests on 257 tellurides, pooled over methods from PBE and r²SCAN to hybrids and G₀W₀, it took 0.2 eV off the gap in the median, and up to 0.6."]}, "run_times": {"this_calculation": ["VASP, r²SCAN single point (7 atoms, 16 k-points, spin-polarised, light settings): 45 s on 4 vCPUs (AMD EPYC).", "The learned potential PET-OMat, finite-difference Hessian to precondition DFT's relaxation, 2 runs (7 atoms): 6 s each on 4 vCPUs (AMD EPYC).", "VASP, r²SCAN relaxation (7 atoms, 16 k-points, 3 steps): 1.8 min on 4 vCPUs (AMD EPYC).", "VASP, r²SCAN relaxation (7 atoms, 75 k-points, 3 steps): 2.7 min on 16 vCPUs (AMD EPYC).", "VASP, r²SCAN single point with band energies (7 atoms, 36 k-points, bands at 92 k-points): 4.1 min on 4 vCPUs (AMD EPYC).", "Together these used 71 vCPU-minutes."]}}